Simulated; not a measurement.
{"formula": "PtAs2", "space_group": "Pa-3", "property": "sound speeds, the Debye temperature, and rough estimates of the thermal conductivity", "method": {"name": "Christoffel's equation for sound, starting from the crystal as relaxed in rev-vdW-DF2", "program": "VASP 6.6.1", "run_in": "rev-vdW-DF2", "by_quantity": ["Debye temperature, longitudinal speed of sound, transverse speed of sound: rev-vdW-DF2, from the elastic constants"], "in_general": "The elastic constants, from strained cells in the ground state's own method, give the speeds and the Debye temperature. Cahill's model gives the conductivity of a glass, and Slack's formula a rough one for the crystal, with no scattering calculated and the anharmonicity guessed from Poisson's ratio. In our test on 51 measured crystals, with r²SCAN's elastic constants, Slack's was typically off by a factor of 2.6, either way. The ground state's own program gives the stresses. Our own scripts fit the elastic constants to them, and apply the published formulas."}, "values": {"longitudinal_sound_speed_of_a_polycrystal_in_km/s": 4.95, "shear_sound_speed_of_a_polycrystal_in_km/s": 2.88, "Debye_mean_of_the_sound_speeds_in_km/s": 3.17, "highest_sound_speed_in_any_direction_in_km/s": 5.36, "lowest_sound_speed_in_any_direction_in_km/s": 2.58, "acoustic_impedance_of_a_polycrystal_in_MRayl": 51.6, "Debye_temperature_from_the_elastic_constants_in_K": 358, "least_lattice_thermal_conductivity_at_300_K_by_Cahill's_model_in_W/(m_K)": 0.78, "lattice_thermal_conductivity_at_300_K_by_Slack's_formula_in_W/(m_K)": 13.0}, "structure": {"cell": {"a": 6.034}, "sites": [["Pt", "4a", 0, 0, 0], ["As", "8c", 0.3835, 0.3835, 0.3835]], "relaxed_in": "rev-vdW-DF2", "starting_structure": "a measured one from the Crystallography Open Database"}, "notes_on_the_results": {"notes": ["Sound, from the elastic constants by VASP's rev-vdW-DF2: in a polycrystal 4.95 km/s lengthwise and 2.88 in shear, from a bulk modulus of 141 GPa, a shear modulus of 86.3 GPa and a density of 10.43 g/cm³. Its acoustic impedance is 51.6 MRayl.", "The three waves' speeds in km/s are 5.36, 2.58 and 2.58 along a. Over all directions they range from 2.58 to 5.36.", "Debye temperature: 358 K, from a mean speed of 3.17 km/s, which is over the single crystal's directions and weights the slowest waves most.", "Cahill's model gives 0.78 W/(m K) at 300 K for the conductivity that its lattice would have as a glass, which is roughly the least that it could have.", "Slack's formula gives 13 W/(m K) at 300 K, for 12 atoms in the primitive cell and a Grüneisen parameter of 1.48, which is only guessed from Poisson's ratio, 0.25. No scattering of phonons was calculated."]}, "run_times": {"this_calculation": ["The learned potential PET-OMat, finite-difference Hessian to precondition DFT's relaxation, 2 runs (12 atoms): 9 to 11 s each on 4 vCPUs (AMD EPYC).", "VASP, rev-vdW-DF2 relaxation in a fixed cell for the elastic constants, 2 runs (12 atoms, 10×10×10 k-mesh, 3 steps): 21 min each on 16 vCPUs (AMD EPYC).", "Together these used 11 vCPU-hours."]}}